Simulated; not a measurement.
{"formula": "SrHo2S4", "space_group": "Pnma", "property": "relaxed structure and formation energy", "method": {"name": "r²SCAN", "program": "our DFT code", "known_error": "On compounds of trivalent lanthanides with 4f in the core in our tests, it missed measured volumes by 1.5% and five formation enthalpies by 0.1 eV per atom on average. Its competing phases and elements may have used any of our builds. Put on one zero, their energies agreed within 0.13 meV per atom in nine of ten, but about one magnetic run in fifty ended in another state."}, "notes": ["A learned potential took the relaxation's first steps, and DFT finished it. No distortion of lower symmetry was looked for, except any that an order of spins or orbitals brings, so the crystal may be unstable against one.", "The hull is built from a list of measured and predicted phases of these elements, in the same method. Most of those were relaxed by a learned potential and then loosely by DFT, which in a few left the potential's cell as it was.", "A label such as Ho1 counts that element's sites, in the structure's order.", "Ho is calculated as trivalent, with its 4f electrons held in the core, so their moment and levels are left out. Its PAW file is pslibrary's, regenerated with an added f projector that was set by agreement with VASP.", "Holding 4f in the core leaves false steps in formation energy from one lanthanide to the next. The energy above the hull mostly cancels these steps. A frozen 4f shell overstates the lanthanides' contraction. In our r²SCAN tests against measured cells, insulators' volumes were typically 2% too large with Pr or Nd and 1 to 2% too small with Dy to Tm, against 0.5% too large with Y, La or Lu.", "The gap in r²SCAN is usually too narrow, but the 4f levels that are left out, above all Pr's and Tb's, can really lie inside a wide gap, and make the real one narrower still."], "values": {"formation_energy_eV_per_atom": -2.468, "energy_above_hull_meV_per_atom": 0, "band_gap_eV": 2.19, "gap_is_direct": true, "least_direct_gap_eV": 2.19, "density_g_per_cm3": 5.34, "volume_Å3_per_atom": 24.26, "magnetic_order_without_4f_moments": "none", "dimensions_of_bonding": 3, "is_polar": false, "nearest_neighbours_Å": {"Ho–S": 2.67, "Sr–S": 3.08}, "neighbours": {"Sr": "8 S at 3.08 to 3.30 Å", "Ho1 and Ho2": "6 S at 2.67 to 2.75 Å [HoS₆ octahedron, angles 84 to 105°]", "S1, S2 and S3": "3 Ho at 2.70 to 2.75 Å and 2 Sr at 3.08 to 3.11 Å", "S4": "3 Ho (2 at 2.67 and 1 at 2.70 Å) and 2 Sr at 3.28 and 3.30 Å"}, "shortest_distances_of_other_pairs_Å": {"Sr–Ho": 3.87, "Sr–Sr": 3.97, "Ho–Ho": 3.97}, "lowest_mixture_of_other_formulas": [{"formula": "Ho2S3", "space_group": "Ia-3", "share_of_atoms": 0.714, "formation_energy_eV_per_atom": -2.411, "structure_is_by_analogy": true}, {"formula": "SrS", "space_group": "Fm-3m", "share_of_atoms": 0.286, "formation_energy_eV_per_atom": -2.464, "structure_is_from": "the Materials Project"}], "energy_above_that_mixture_meV_per_atom": -42}, "measured": ["Measured: density 5.37 g/cm³ (CaFe2O4 type, X-ray density)."], "structure": {"cell": {"a": 11.998, "b": 3.967, "c": 14.274}, "sites": [["Sr", "4c", 0.2417, 0.25, 0.1624], ["Ho", "4c", 0.066, 0.25, 0.3896], ["Ho", "4c", 0.0817, 0.25, 0.8996], ["S", "4c", 0.0864, 0.25, 0.5777], ["S", "4c", 0.2936, 0.25, 0.8275], ["S", "4c", 0.3715, 0.25, 0.5275], ["S", "4c", 0.4757, 0.25, 0.2841]], "relaxed_in": "r²SCAN", "before_relaxation": {"source": "a calculated one from the Materials Project", "space_group": "Pnma", "cell": {"a": 12.02, "b": 3.967, "c": 14.266}, "sites": [["Sr", "4c", 0.2409, 0.25, 0.1626], ["Ho", "4c", 0.0645, 0.25, 0.3893], ["Ho", "4c", 0.0826, 0.25, 0.8998], ["S", "4c", 0.0874, 0.25, 0.5771], ["S", "4c", 0.2946, 0.25, 0.8281], ["S", "4c", 0.3723, 0.25, 0.5282], ["S", "4c", 0.4739, 0.25, 0.284]]}}, "notes_on_the_results": {"notes": ["Through its 8 S, Sr shares faces with 2 Sr and 2 Ho, edges with 5 Ho, and corners with 2 Sr and 8 Ho. Through its 6 S, Ho1 shares faces with 2 Sr, edges with 4 Ho, and corners with 6 Sr and 4 Ho (Ho–S–Ho 117 to 132°). Through its 6 S, Ho2 shares edges with 5 Sr and 4 Ho, and corners with 2 Sr and 4 Ho (Ho–S–Ho 117 to 132°).", "The formation energy is relative to fcc Sr (ferromagnetic in r²SCAN, unlike the real metal; the moments lower that metal by about 8 meV per Sr atom), hcp Ho (taken without spin, though weak 5d moments would lower that metal by about 20 meV per atom in r²SCAN with 4f frozen) and orthorhombic S₈.", "Learned potentials relaxed some other structures of this formula and put them higher, and DFT didn't calculate them. The nearest are in space groups I-42d and Fd-3m, and are estimated to lie about 85 and 90 meV per atom higher.", "The relaxed crystal is itself among the listed phases, one from the Materials Project, and the Materials Project or the COD lists a sample in its space group.", "No moments survive from a start with parallel spins.", "The band gap is direct, at Γ."]}, "run_times": {"relaxation_and_ground_state": ["The learned potential PET-OMat, first guess at the structure, which DFT may not use (28 atoms): 12 s on 4 vCPUs (AMD EPYC).", "Our DFT code, r²SCAN single point (28 atoms, 20 k-points, spin-polarised): 47 s on 4 vCPUs (AMD EPYC).", "Our DFT code, r²SCAN single point (28 atoms, 56 k-points): 13 s on 16 vCPUs (AMD EPYC).", "Our DFT code, r²SCAN relaxation (28 atoms, 20 k-points, 6 steps): 18 s on 16 vCPUs (AMD EPYC).", "Our DFT code, r²SCAN single point with band energies (28 atoms, 12 k-points, bands at 64 k-points): 37 s on 16 vCPUs (AMD EPYC).", "Our DFT code, r²SCAN single point with band energies (28 atoms, 12 k-points, bands at 5 k-points): 20 s on 4 vCPUs (AMD EPYC).", "Together these used 23 vCPU-minutes."]}}